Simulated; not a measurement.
{"formula": "BaMoO4", "space_group": "I4_1/amd", "property": "band gap under pressure", "method": {"name": "r²SCAN, from cells of slightly less and more volume with the shape and atoms relaxed, at 0 K", "program": "dft", "known_error": "In our tests of r²SCAN on nine mostly stiff crystals without moments, the gap's dE/d ln V was on average 1.0 eV from the measured one and its dE/dP 7 meV per GPa, though a soft crystal's error per GPa can be many times that."}, "notes": ["The remaining notes are on the crystal's structure and ground state.", "In a wide-gap oxide of Ti, V, Nb, Ta, Mo or W, the gap in r²SCAN is typically 0 to 15% below the measured edge of absorption, by our tests."], "caution": "Some of these results are doubtful; see the notes after them.", "values": {"gap_slope_with_pressure_meV_per_GPa": -6.8, "gap_slope_with_log_volume_eV": 0.37, "least_direct_gap_slope_with_log_volume_eV": -0.19, "hydrostatic_bulk_modulus_GPa": 55.1}, "measured": ["Measured on BaMoO4 (scheelite, I41/a): bulk modulus 56 GPa (high-pressure synchrotron powder X-ray diffraction)."], "structure": {"origin_choice": 2, "cell": {"a": 8.018, "c": 7.14}, "sites": [["Ba", "4a", 0, 0.75, 0.125], ["Mo", "4b", 0, 0.25, 0.375], ["O", "16h", 0, 0.076, 0.2227]], "relaxed_in": "r²SCAN", "starting_structure": "a calculated one from the Open Quantum Materials Database"}, "ground_state": {"method": "r²SCAN", "program": "dft", "energy_above_hull_meV_per_atom": 35, "band_gap_eV": 4.36, "magnetic_order": "none"}, "notes_on_the_results": {"notes": ["With 2% less and more volume (steps of 0.02 in ln V), and the shape and atoms relaxed, the pressure changes by +1.18 and −1.02 GPa, which is a bulk modulus of 55.1 GPa. Each 1% of volume changes a by 0.41% and c by 0.19%.", "The r²SCAN gap changes by −8 meV when squeezed and by +7 meV when stretched, so dE/d ln V is 0.37 eV and dE/dP is −6.8 meV per GPa.", "The least direct gap changes by +5 meV when squeezed and by −3 meV when stretched, so its dE/d ln V is −0.19 eV and its dE/dP is 3.4 meV per GPa.", "A slope of under 1 eV in the volume is within the method's error, so even its sign is unsure.", "The remaining notes are on the crystal's structure and ground state.", "The crystal lies 35 meV per atom above another structure of this formula, a measured one (COD 2300459) in space group I4_1/a."]}, "run_times": {"this_property": ["r²SCAN relaxation in a fixed cell, 5 runs (12 atoms, 192 k-points): from 6 s (3 steps) to 11 s (4 steps) on 16 vCPUs (AMD EPYC), summing to 41 s.", "r²SCAN single point with band energies, 3 runs (12 atoms, 45 k-points): from 9 s (bands at 29 k-points) to 11 s (bands at 39 k-points) on 4 vCPUs (AMD EPYC), summing to 30 s.", "Together these used 13 vCPU-minutes."]}}